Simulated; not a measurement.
{"formula": "SrZr4N6", "space_group": "Cmcm", "property": "electric field gradients and quadrupole couplings", "method": {"name": "r²SCAN", "program": "dft", "known_error": "In our tests on 74 crystals, 83 quadrupole couplings of various elements lay typically 10% from the measured ones, and within 25% four times in five, though small ones can be far off."}, "notes": ["The gradients are for atoms at rest. Vzz is the tensor's principal value of largest size. A coupling is the size of eQVzz/h, for the isotope's tabulated quadrupole moment Q (Stone, IAEA, INDC(NDS)-0833, 2021). A site's number counts its element's sites in the structure's order."], "caution": "Some of these results are doubtful; see the notes after them.", "values": {"sites": {"Sr": {"Vzz_1e21_V_per_m2": -5.41, "asymmetry": 0.91, "isotope": "87Sr", "quadrupole_coupling_size_MHz": 39.9, "highest_NQR_line_MHz": 6.18}, "Zr1": {"Vzz_1e21_V_per_m2": 4.0, "asymmetry": 0.67, "isotope": "91Zr", "quadrupole_coupling_size_MHz": 17.0, "highest_NQR_line_MHz": 4.75}, "Zr2": {"Vzz_1e21_V_per_m2": -4.54, "asymmetry": 0.78, "isotope": "91Zr", "quadrupole_coupling_size_MHz": 19.3, "highest_NQR_line_MHz": 5.3}, "N1": {"Vzz_1e21_V_per_m2": -1.06, "asymmetry": 0.55, "Vzz_axis": "at 51° to its shortest bond (to Zr)", "isotope": "14N", "quadrupole_coupling_size_MHz": 0.523, "highest_NQR_line_MHz": 0.464}, "N2": {"Vzz_1e21_V_per_m2": -2.07, "asymmetry": 0.55, "Vzz_axis": "along c", "isotope": "14N", "quadrupole_coupling_size_MHz": 1.02, "highest_NQR_line_MHz": 0.905}, "N3": {"Vzz_1e21_V_per_m2": -0.22, "asymmetry": 0.71, "Vzz_axis": "along b", "isotope": "14N", "quadrupole_coupling_size_MHz": 0.11, "highest_NQR_line_MHz": 0.102}, "N4": {"Vzz_1e21_V_per_m2": -2.33, "asymmetry": 0.84, "Vzz_axis": "towards a neighbouring Zr", "isotope": "14N", "quadrupole_coupling_size_MHz": 1.15, "highest_NQR_line_MHz": 1.11}}}, "structure": {"cell": {"a": 3.245, "b": 10.804, "c": 16.854}, "sites": [["Sr", "4c", 0, 0.1529, 0.25], ["Zr", "8f", 0, 0.1016, 0.6388], ["Zr", "8f", 0, 0.3683, 0.5473], ["N", "4a", 0, 0, 0], ["N", "4c", 0, 0.8281, 0.25], ["N", "8f", 0, 0.2645, 0.0793], ["N", "8f", 0, 0.4739, 0.6499]], "relaxed_in": "r²SCAN", "starting_structure": "a calculated one from the Alexandria database"}, "ground_state": {"method": "r²SCAN", "program": "dft", "energy_above_hull_meV_per_atom": 0, "magnetic_order": "none"}, "notes_on_the_results": {"notes": ["By Löwdin's projections, N1's p orbital along the axis of Vzz holds 1.46 electrons, and the two across it 1.43 each on average; N2's p orbital along the axis of Vzz holds 1.41 electrons, and the two across it 1.38 each on average; N4's p orbital along the axis of Vzz holds 1.45 electrons, and the two across it 1.38 each on average. These counts move charge from anions to cations, so they compare only between sites with like neighbours, and to about 0.03 electron. In our tests an imbalance of under 0.2 electron followed the gradient poorly.", "Where the asymmetry is near 1, Vzz's sign and axis say little.", "The remaining notes are on the crystal's structure and ground state.", "At its size, the gap in r²SCAN is typically 20 to 40% too narrow, by our tests, and can be under half the real one."]}, "run_times": {"this_property": ["r²SCAN single point with electric field gradients (22 atoms, 160 k-points): 10 s on 16 vCPUs (AMD EPYC).", "r²SCAN single point (22 atoms, 160 k-points): 16 s on 16 vCPUs (AMD EPYC).", "Together these used 6.9 vCPU-minutes."]}}